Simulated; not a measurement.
{"formula": "MgCoIrGa", "space_group": "F-43m", "property": "plasma frequency and Fermi velocity", "method": {"name": "r²SCAN", "program": "The DFT code and BoltzTraP2 26.3.1", "known_error": "In our tests on 28 metals, its plasma frequencies missed the measured ones by 13% in the median and were mostly too high, most of all in the magnets Fe and FeSn, at 1.7 and 2.6 times the measured."}, "notes": ["BoltzTraP2 interpolated the bands from 213 irreducible k-points. The sums over the Fermi surface are at 300 K, without spin–orbit coupling, averaged over magnetic domains. The plasma frequency is Drude's, unscreened. All electrons are taken to have one mean free path λ, which isn't calculated. Correlations that make electrons heavier are left out.", "These are the figures of the magnetic order that is given, and can change much with that order.", "The remaining notes are on the crystal's structure and ground state.", "r²SCAN puts the magnetic metals Cr, Fe and Co too low in energy beside many of their compounds, so one that has been made can seem unstable, most of all where that element is among its competing phases.", "r²SCAN can give a metal moments that are too large, or that the real one lacks, and can choose the wrong order."], "structure": {"cell": {"a": 6.014}, "sites": [["Mg", "4a", 0, 0, 0], ["Co", "4c", 0.25, 0.25, 0.25], ["Ir", "4d", 0.75, 0.75, 0.75], ["Ga", "4b", 0.5, 0.5, 0.5]], "relaxed_in": "r²SCAN", "starting_structure": "a calculated one from the Open Quantum Materials Database"}, "values": {"plasma_frequency_eV": 4.85, "rms_fermi_velocity_1e5_m_per_s": 7.13, "resistivity_times_mean_free_path_1e-16_ohm_m2": 15.1}, "ground_state": {"method": "r²SCAN", "program": "dft", "energy_above_hull_meV_per_atom": 86, "magnetic_order": "antiferromagnetic"}, "notes_on_the_results": {"notes": ["On their own k-mesh, these sums have 0.24 states per eV and atom at the Fermi level."]}, "run_times": {"this_property": ["r²SCAN single point with band energies, 3 runs (8 atoms, 864 k-points, spin-polarised): from 8 s (bands at 98 k-points) to 36 s (bands at 320 k-points) on 16 vCPUs, summing to 56 s.", "BoltzTraP2, band interpolation and Boltzmann transport, 2 runs (8 atoms, 8 bands): 8 s (213 irreducible k-points) and 9 s (98 irreducible k-points) on 4 vCPUs (AMD EPYC).", "Together these used 16 vCPU-minutes."]}}